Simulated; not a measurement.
{"what": "The passage of one Sc atom through monolayer 1H-TaS₂ with no defect.", "series": ["Metals through monolayer 1H-TaS₂ with no defect (the metal changes)", "Sc through openings in monolayer 1H-TaS₂ (the opening changes)", "Sc through sheets with no defect (the sheet changes)"], "method": "Plane-wave PAW DFT in our DFT code, with a smooth cutoff about 330 eV, Gaussian smearing of 0.1 eV, a dipole correction and a search for lower electronic states at each minimum and top. Structures, and every value that names no other method, are from rev-vdW-DF2 on a shifted 2×2 k-mesh, at its own lattice constant. The values of r²SCAN+rVV10, RPBE are single points at those structures, and not their own minima or saddles. RPBE has no dispersion. In our tests r²SCAN+rVV10 made cells of this sheet magnetic with no guest, which is probably false and makes that method's values noisy. Each value under energies includes the change that rev-vdW-DF2 gave on a shifted 4×4 k-mesh. The periodic cell is neutral, with one guest, and the sheet free-standing, with no substrate, metal film or field. Energies are static, with no zero-point or thermal terms, and with collinear spin and no spin–orbit coupling.", "search": "The learned potential PET-MAD-S 1.6 proposed the structures: it dropped the atom on up to ten spots of each face (or of one, where they're alike) and put it at 16 random places in the sheet, all within 2.5 Å of the cell's middle, and relaxed 12 ways through, of which 3 had their minima relaxed in DFT. The minima and tops given here were then relaxed in rev-vdW-DF2, with every atom free and the cell fixed, the tops by a climbing elastic band. The atom was also dropped on any of the usual sites that those lacked in rev-vdW-DF2 itself. The path is the lowest over all those hops, which may be joined through copies by symmetry. Hops that looked far lower than the highest weren't climbed. No path was tried on which the atom stays behind in place of one of the sheet's, so a lower route may exist.", "lab_check": "The barriers are unchecked, as we found no measured one for a metal's passage through a known opening. Against related measurements, mostly on supported sheets or bulk crystals, r²SCAN+rVV10 missed two of our marks. Taking a top under the free atom's energy plus 0.3 eV as passable, it gave 4 of 5 reported outcomes (3 of them inferred with DFT's help), but not the only one that was blocked, Au at bilayer silica. For K on graphene it gave a binding 46% (0.46 eV) stronger, and a height just over 7% lower, than those on graphite, against marks of 25% and 7%. It met our marks on 6 bond lengths in graphene's holes (1.2% off on average; 4 are EXAFS fits of N-doped carbon powders) and on adatoms' sites and magnetism (5 of 6 right, but not Co's site).", "known_errors": "The search can miss a lower path or minimum. A second one, with other random starts and twice the effort, moved 5 of 58 random cases' barriers by over 0.1 eV: one down by 0.4 eV (53%), and four up by 8 to 14%. Another learned potential led DFT to a barrier over 0.1 eV lower in 2 of 27 (by 4 to 5%), and to such a deeper minimum in 1 of 28 (by 7% of its binding). Cells about twice as large moved 10 barriers by 0.05 eV on average (1.5% of their mean, but 45% of the smallest), and their binding energies by up to 7%, though the cases that depend most on the k-mesh weren't among them. In 4 cases VASP, on the same structures, differed by up to 0.02 eV in the barrier (at most 8%) and up to 0.13 eV in the binding energy (29% of that one).", "definitions": "A minimum counts if the guest has pulled none of the sheet's atoms from its place, or else only where no other was found. A landing is the lowest such one that an atom dropped from that side relaxed into, which can lie within the sheet, or at which the proposed paths stopped at over 2.1 Å from the middle on that side, if the way from there has the same top. A barrier is the path's top over that landing, so it leaves out the energy to get away again afterwards. The binding energy is the free atom's and the empty sheet's, less that of the deepest minimum that counts, which needn't lie on the path. A height is over the sheet's middle plane, as that lies about the atom. The solid metal is hcp Sc.", "empty_sheet": {"cell": "Ta16S32", "unstrained_lattice_constant_A": 3.325, "faces_are_alike": true, "widest_straight_channel_radius_to_the_nuclei_A": 1.92, "cell_moment_muB": {"rev-vdW-DF2": 0.0, "r²SCAN+rVV10": 0.02, "RPBE": 0.05}, "work_function_of_the_upper_face_eV": 6.12}, "free_atom_moment_muB": {"rev-vdW-DF2": 1.0, "r²SCAN+rVV10": 1.0, "RPBE": 1.0}, "energies": {"barrier_from_above_eV": {"rev-vdW-DF2": 4.32, "r²SCAN+rVV10": 4.54, "RPBE": 4.1}, "binding_energy_eV": {"rev-vdW-DF2": 6.4, "r²SCAN+rVV10": 6.27, "RPBE": 5.66}, "top_over_the_free_atom_eV": {"rev-vdW-DF2": -2.08, "r²SCAN+rVV10": -1.73, "RPBE": -1.57}, "deepest_minimum_over_the_solid_metal_eV": {"rev-vdW-DF2": -2.28}, "top_over_the_solid_metal_eV": {"rev-vdW-DF2": 2.04}}, "agreement": {"barrier_from_above": "The 3 functionals span 0.44 eV (10% of rev-vdW-DF2's value), and agree on the sign.", "binding_energy": "The 3 functionals span 0.74 eV (12% of rev-vdW-DF2's value), and agree on the sign.", "top_over_the_free_atom": "The 3 functionals span 0.51 eV (25% of rev-vdW-DF2's value), and agree on the sign."}, "rates": {"about": "log₁₀ of the passages a second of an atom at the upper landing, by Arrhenius's law with an assumed, and not calculated, attempt frequency of 10¹³ per second. It leaves out getting away on the far side, and the atom's leaving by easier ways.", "at_100_C": {"rev-vdW-DF2": -45.3, "r²SCAN+rVV10": -48.3, "RPBE": -42.4, "spread_in_decades": 5.9}, "at_400_C": {"rev-vdW-DF2": -19.3, "r²SCAN+rVV10": -21.0, "RPBE": -17.7, "spread_in_decades": 3.3}}, "landing_from_above": {"height_A": 2.63, "nearest_neighbours_A": {"S": [2.33, 2.33, 2.33], "Ta": [3.27, 3.27, 3.27]}, "guest_hirshfeld_moment_muB": 0.0, "guest_bader_charge_e": 1.58, "largest_move_of_a_sheet_atom_A": 0.17, "cell_moment_muB": {"rev-vdW-DF2": 0.0, "r²SCAN+rVV10": 1.05, "RPBE": 0.0}, "work_function_of_the_upper_face_eV": 4.94}, "top_of_the_path": {"height_A": 1.04, "nearest_neighbours_A": {"S": [2.3, 2.39, 2.44, 2.46], "Ta": [3.02, 3.11, 3.19, 3.36]}, "guest_hirshfeld_moment_muB": 0.0, "guest_bader_charge_e": 1.59, "sheet_bonds_opened": ["S–Ta from 2.48 to 4.78 Å", "S–Ta from 2.48 to 4.31 Å", "S–Ta from 2.48 to 4.17 Å", "S–Ta from 2.48 to 4.10 Å"], "sheet_bonds_made": ["S–Ta from 4.14 to 2.48 Å"], "largest_move_of_a_sheet_atom_A": 2.21, "cell_moment_muB": {"rev-vdW-DF2": 0.0, "r²SCAN+rVV10": 0.0, "RPBE": 0.0}, "work_function_of_the_upper_face_eV": 5.56, "energy_of_bending_the_sheet_alone_eV": 6.27}, "path": {"about": "From above to below, in rev-vdW-DF2, without the finer mesh. Energies count from the landing from above, and the images' include the smearing's entropy.", "steps": [{"minimum_eV": 0.0, "height_A": 2.63, "nearest_neighbours_A": {"S": [2.33, 2.33, 2.33], "Ta": [3.27, 3.27, 3.27]}}, {"hop": "climbed", "top_eV": 4.38, "images_height_A": [2.63, 2.49, 1.92, 1.86, 1.72, 1.04, 0.15, -0.45, -1.11], "images_eV": [0.0, 1.28, 2.06, 3.11, 4.02, 4.4, 3.93, 3.68, 2.83], "images_cell_moment_muB": [0, 0, 0, 0, 0, 0, 0, 0, 0]}, {"minimum_eV": 2.84, "height_A": -1.11, "nearest_neighbours_A": {"S": [2.36, 2.39, 2.44, 2.61, 2.79], "Ta": [3.0, 3.11, 3.16, 3.55]}}, {"hop": "not climbed, as it looked far lower than the highest"}, {"minimum_eV": 0.0, "height_A": -2.63, "nearest_neighbours_A": {"S": [2.33, 2.33, 2.33], "Ta": [3.27, 3.27, 3.27]}}], "higher_paths_tops_eV": [4.41, 4.56]}, "structures": {"about": "Cartesian positions in Å, from rev-vdW-DF2, of the guest and of 24 of the sheet's atoms about its way.", "cell": [[13.302, 0.0, 0.0], [-6.651, 11.52, 0.0], [0.0, 0.0, 17.0]], "empty": ["Ta 0.00 1.92 0.00", "S 1.66 0.96 1.57", "S 1.66 0.96 -1.57", "S 0.00 3.84 1.57", "S 0.00 3.84 -1.57", "Ta 1.66 -0.96 0.00", "S 3.32 -1.92 1.56", "S 3.32 -1.92 -1.56", "Ta 3.31 1.92 0.00", "S 4.99 0.96 1.55", "S 4.99 0.96 -1.55", "Ta 1.65 4.79 0.00", "S 3.32 3.84 1.56", "S 3.32 3.84 -1.56", "Ta 5.00 -0.98 0.00", "S -3.33 -1.92 1.57", "S -3.33 -1.92 -1.57", "Ta -3.33 1.92 0.00", "S -1.66 0.96 1.57", "S -1.66 0.96 -1.57", "Ta -0.01 -3.83 0.00", "Ta -1.67 -0.96 0.00", "S 0.00 -1.92 1.57", "S 0.00 -1.92 -1.57"], "landing_from_above": ["Sc 0.00 0.00 2.67", "Ta -0.01 1.94 0.04", "S 1.80 1.04 1.61", "S 1.65 0.95 -1.49", "S 0.00 3.87 1.59", "S 0.00 3.83 -1.54", "Ta 1.67 -0.98 0.05", "S 3.35 -1.93 1.59", "S 3.31 -1.91 -1.54", "Ta 3.37 1.95 -0.04", "S 5.02 0.98 1.54", "S 5.00 0.95 -1.59", "Ta 1.67 4.77 0.00", "S 3.36 3.86 1.54", "S 3.32 3.85 -1.60", "Ta 4.97 -0.95 0.00", "S -3.35 -1.93 1.59", "S -3.31 -1.91 -1.54", "Ta -3.37 1.95 -0.04", "S -1.80 1.04 1.61", "S -1.65 0.95 -1.50", "Ta 0.01 -3.88 -0.03", "Ta -1.68 -0.97 0.04", "S 0.00 -2.08 1.62", "S 0.00 -1.90 -1.50"], "top_of_the_path": ["Sc 0.60 0.27 1.05", "Ta -0.49 2.17 -1.01", "S 2.45 0.56 2.40", "S 1.60 1.07 -1.02", "S -0.04 3.63 1.07", "S 0.07 4.15 -2.08", "Ta 2.37 -2.21 1.68", "S 4.21 -1.98 2.94", "S 3.12 -1.73 -0.49", "Ta 3.43 1.98 0.46", "S 5.30 1.16 1.93", "S 4.85 0.87 -1.17", "Ta 1.65 4.86 -0.15", "S 3.25 4.01 1.68", "S 3.34 3.69 -1.42", "Ta 5.17 -0.87 0.64", "S -3.31 -1.83 1.41", "S -3.61 -1.94 -1.78", "Ta -3.45 2.02 -0.33", "S -1.68 1.01 0.97", "S -2.03 0.85 -2.17", "Ta -0.18 -3.80 -0.14", "Ta -1.88 -1.09 -0.41", "S -0.10 -2.00 1.71", "S -0.03 -1.86 -1.62"]}, "run_times": ["relaxation with rev-vdW-DF2 in our DFT code (3 atoms): 9 s on 8 vCPUs (AMD EPYC).", "starting structures, relaxed by the learned potential PET-MAD-S 1.6 (48 atoms): 29 s on 4 vCPUs (AMD EPYC).", "rev-vdW-DF2 relaxations in our DFT code, with searches for lower electronic states, 12 runs (48 to 49 atoms): 63 to 303 s each on 16 vCPUs (AMD EPYC).", "a search for resting places and paths, by the learned potential PET-MAD-S 1.6 (49 atoms): 792 s on 8 vCPUs (AMD EPYC).", "rev-vdW-DF2 climbing elastic band in our DFT code, with a search for lower electronic states at its top, 5 runs (49 atoms): 297 to 513 s each on 16 vCPUs (AMD EPYC).", "single points in our DFT code, with searches for lower electronic states, by rev-vdW-DF2, r²SCAN+rVV10, RPBE, 4 runs (1 to 49 atoms): 42 to 2,008 s each on 16 vCPUs (AMD EPYC).", "single points in our DFT code, with searches for lower electronic states, by rev-vdW-DF2 (48 atoms): 164 s on 16 vCPUs (AMD EPYC).", "rev-vdW-DF2 relaxation of the solid metal in our DFT code (2 atoms): 21 s on 8 vCPUs (AMD EPYC)."]}